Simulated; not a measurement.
{"subject": "A step of wet etching: the Si–C bond of Si(OH)₃–CH₃, attacked in water by water, helped by ethylenediamine, with 3 further water molecules", "context": "The cluster is a free molecule that stands for one site of a low-k organosilicate, with no lattice to hold it. The etchant is met in amine etchants and strippers. Clusters and etchants are crossed systematically, so this needn't be a workable etch, and one step's rate isn't a film's etch rate.", "cluster_smiles": "O[Si:1](O)(O)[CH3:2]", "etchant_smiles": "[OH2:3].NCCN", "numbered_atoms": "1 is the centre, 2 leaves it, and 3 or an atom like it attacks. Protons on N, O, S and halogens are free to move, so the names are of the starting forms.", "total_charge": 0, "method": {"search": "A learned potential (OrbMol-v2), with a correction for the solvent that we fitted to DFT, searched at random for the complexes, intermediates and saddles, with protons passing directly or by way of the other molecules. It kept only paths on which the named etchant breaks the named bond, though a water may bind the centre too, and which leave the cluster's other bonds whole. So an attack by another of the molecules, on another bond or on a capping group may be faster. Most of that search ran on a quicker network that we taught to copy the potential, which then refined the lowest. All structures are closed shells, so no path by way of radicals, or of the solid's own electrons and holes, was searched.", "structures_and_vibrations": "B3LYP-D4 in PySCF, in a C-PCM continuum of water with SMD's radii (but at least 2 Å for metals), then converged the lowest candidates, followed each saddle downhill to both its ends by relaxations in short steps, and gave the vibrations, by differences of its forces. Its basis is def2-SVP on H to F, and def2-TZVP on heavier atoms without the main groups' f functions, with diffuse functions on N, chalcogens and halogens. Every structure, vibration and energy here is from DFT or beyond. ", "energies": "Final energies are single points by PySCF, in the def2-TZVPD basis with density fitting, in SMD's continuum of water at 25 °C, with SMD18's radii for Br and I and at least 2 Å for each metal. Elements past Kr have def2's scalar-relativistic core potentials, and there is no other relativity, no spin–orbit coupling and no counterpoise correction. The second continuum is C-PCM, with 1.2 times the van der Waals radii (1.32 Å for H, and at least 2.4 Å for metals) and no surface tensions. The values in a vacuum are on the same structures. There most ions with two or more negative charges don't bind their last electrons, which only the basis holds in. CCSD(T) is a composite estimate of its basis limit in a vacuum, with ωB97M-V's solvation energy added: Hartree–Fock in quadruple zeta, MP2's correlation extrapolated from triple and quadruple zeta (both by PySCF), and Psi4's DLPNO-CCSD(T) less its local MP2 in triple zeta, with its normal cut-offs, but for a tight one on pairs and looser ones on triples. The bases are jun-cc-pV(n+d)Z for H, B to F and Al to Cl, cc-pwCVnZ for the d block, and aug-cc-pwCVnZ less its highest diffuse shell for the heavier p block, with core potentials from Cu on. The d block's outer cores and the heavier p block's d shells are correlated, and other cores are frozen. On 14 small reactions of ours, the local approximation was 0.014 eV (0.6% of their mean size) from canonical CCSD(T) on average, and at most 0.04 eV (3%), and bound every complex a little too weakly.", "charges_and_bond_orders": "Charges, Wiberg's bond orders (both in intrinsic atomic orbitals) and frontier levels are ωB97M-V's in SMD. Atoms are numbered by their lines in that point's own structure, and angles are in degrees.", "free_energies": "A free energy adds to each method's energy the zero-point and thermal terms of a rigid rotor and harmonic oscillator, with Grimme's free-rotor entropy for soft modes, at 1 mol/L. Each state is the lowest arrangement that was found for it, with no symmetry number or entropy of conformers, so values are for one bond. Changes of conformer and of hydrogen bonds, the moves of protons away from an intermediate's centre or within the reactants' and products' complexes, and a metal's uptake of water are all taken to be fast.", "barriers_and_rates": "The barrier is the largest rise in free energy along the path, from the separate reactants, their complex, or any intermediate that is reached before that rise's top. B3LYP-D4, with estimated thermal terms, judges which minima off the path are so reached. But where such a minimum seemed deep enough to raise the barrier, and its way in lay within about 30 kJ/mol of that top, ωB97M-V at 25 °C settles it for all methods. Every method's barrier is along the path that is lowest by ωB97M-V, which needn't be its own lowest. Rates are Eyring's, with no tunnelling or recrossing. The continuum is that of pure water at 25 °C at every temperature, which is a rough stand-in for a hot or concentrated bath, and its own entropy is counted in the energy. Bringing molecules together costs a gas's entropy here, so a barrier from the separate reactants probably grows too fast with temperature, by roughly 15 kJ/mol in 100 K, and these rates give no reliable activation energy."}, "known_errors": "These calculations missed their check against measurements, in every method. On 31 measured rates of molecules in water, ωB97M-V's barriers are 13 kJ/mol (17%) off on average, which is over a hundredfold in rate. It orders 49 of 53 clearly different pairs of molecules' rates rightly, but its differences are about as far off as the measured ones are large. Against 19 etch rates of Si, Ge and their compounds, each taken as one site's barrier, it's 27 kJ/mol (30%) off, and orders only 16 of 21 clear pairs rightly, so it doesn't predict selectivities. Its 22 activation energies are 30 kJ/mol (51%) too low on average. No molecule tested an oxidation, fluoride's attack on Si, or any bond of Si or Ge but Si–O, and nothing tested HfO₂, ZrO₂, a low-k film or any III–V compound but AlN. Water's own path also runs in such a bath, so a barrier above water's doesn't mean that this etchant slows the step. In our own tests, three new searches in place of the one, with an earlier and less thorough way of following them up, moved 102 barriers by 4 kJ/mol (6%) on average, 13 of them by over 10, and by at most 26. Converging and vibrating the structures again in a triple-zeta basis on every atom moved 21 smaller cases' barriers by 1.2 kJ/mol (1.4%) on average, and by at most 4. The forces leave out the grid's response. Adding it, on a finer grid, moved 34 structures' free energies by 0.3 kJ/mol on average (0.4% of a typical barrier), and by at most 3.", "separate_reactants": {"about": "The zero of every level is the cluster alone at 1 mol/L, and the etchant together with its waters at 1 mol/L, each in the continuum.", "cluster": {"centre": "Si2", "centre's_charge": 1.86, "centre's_neighbours": [{"atoms": "Si2–C1", "group": "CH₃, which leaves", "length_ang": 1.842, "bond_order": 0.79, "charge": -0.95}, {"atoms": "Si2–O3", "group": "OH", "length_ang": 1.65, "bond_order": 0.74, "charge": -0.92, "hydrogen_bonds_accepted": 0, "angle_from_the_leaving_atom": 114}, {"atoms": "Si2–O4", "group": "OH", "length_ang": 1.65, "bond_order": 0.74, "charge": -0.92, "hydrogen_bonds_accepted": 0, "angle_from_the_leaving_atom": 114}, {"atoms": "Si2–O5", "group": "OH", "length_ang": 1.651, "bond_order": 0.75, "charge": -0.92, "hydrogen_bonds_accepted": 0, "angle_from_the_leaving_atom": 106}], "highest_filled_eV": -11.13, "lowest_empty_eV": 0.699}, "etchant_with_its_waters": {"molecules": "C₂H₈N₂ + 4 H₂O", "highest_filled_eV": -9.673}}, "mechanism": "associative: the centre takes a new group, and the bond breaks afterwards", "lowest_path_found": [{"point": "the reactants' complex", "molecules": "SiCH₅O₃⁻ + C₂H₉N₂⁺ + 4 H₂O", "free_energy_at_25_C_kJ_per_mol": {"ωB97M-V": 11.9, "PBE0-D3(BJ)": 3.4, "r²SCAN-D4": 1.3, "LC-ωPBE-D3(BJ)": 9.6, "ωB97M-V in C-PCM": 12.0}, "energy_without_thermal_terms_by_ωB97M-V_kJ_per_mol": -52.5, "centre": "Si2", "centre's_charge": 1.78, "centre's_neighbours": [{"atoms": "Si2–C5", "group": "CH₃, which leaves", "length_ang": 1.861, "bond_order": 0.76, "charge": -0.94}, {"atoms": "Si2–O1", "group": "OH", "length_ang": 1.666, "bond_order": 0.72, "charge": -0.95, "hydrogen_bonds_accepted": 0, "angle_from_the_leaving_atom": 105}, {"atoms": "Si2–O3", "group": "O", "length_ang": 1.614, "bond_order": 0.87, "charge": -1.04, "hydrogen_bonds_accepted": 3, "angle_from_the_leaving_atom": 113}, {"atoms": "Si2–O4", "group": "OH", "length_ang": 1.662, "bond_order": 0.73, "charge": -0.97, "hydrogen_bonds_accepted": 0, "angle_from_the_leaving_atom": 109}]}, {"point": "saddle 1", "what": "Between the two ends of its descents, Si2–O6 forms and H33 moves from O6 to N7.", "unstable_mode_per_cm": "599i", "that_mode_mostly_changes": ["N7–H33", "O6–H33"], "free_energy_at_25_C_kJ_per_mol": {"ωB97M-V": 62.4, "PBE0-D3(BJ)": 58.9, "r²SCAN-D4": 51.5, "LC-ωPBE-D3(BJ)": 62.2, "ωB97M-V in C-PCM": 56.9}, "energy_without_thermal_terms_by_ωB97M-V_kJ_per_mol": 1.9, "centre": "Si2", "centre's_charge": 1.77, "centre's_neighbours": [{"atoms": "Si2–C5", "group": "CH₃, which leaves", "length_ang": 1.874, "bond_order": 0.77, "charge": -0.92}, {"atoms": "Si2–O1", "group": "OH", "length_ang": 1.749, "bond_order": 0.58, "charge": -0.9, "hydrogen_bonds_accepted": 1, "angle_from_the_leaving_atom": 99}, {"atoms": "Si2–O3", "group": "OH", "length_ang": 1.668, "bond_order": 0.72, "charge": -0.91, "hydrogen_bonds_accepted": 1, "angle_from_the_leaving_atom": 117}, {"atoms": "Si2–O4", "group": "OH", "length_ang": 1.681, "bond_order": 0.71, "charge": -0.92, "hydrogen_bonds_accepted": 0, "angle_from_the_leaving_atom": 122}, {"atoms": "Si2–O6", "group": "OH₂", "length_ang": 2.071, "bond_order": 0.33, "charge": -0.8, "hydrogen_bonds_accepted": 0, "angle_from_the_leaving_atom": 87}], "other_changing_bonds": [{"atoms": "O6–H33", "length_ang": 1.162, "bond_order": 0.48}, {"atoms": "N7–H33", "length_ang": 1.354, "bond_order": 0.38}]}, {"point": "intermediate 1", "what": "an adduct", "molecules": "SiCH₇O₄⁻ + C₂H₉N₂⁺ + 3 H₂O", "free_energy_at_25_C_kJ_per_mol": {"ωB97M-V": 56.2, "PBE0-D3(BJ)": 55.3, "r²SCAN-D4": 49.1, "LC-ωPBE-D3(BJ)": 56.5, "ωB97M-V in C-PCM": 54.3}, "energy_without_thermal_terms_by_ωB97M-V_kJ_per_mol": -19.1, "centre": "Si2", "centre's_charge": 1.76, "centre's_neighbours": [{"atoms": "Si2–C5", "group": "CH₃, which leaves", "length_ang": 1.891, "bond_order": 0.75, "charge": -0.92}, {"atoms": "Si2–O1", "group": "OH", "length_ang": 1.801, "bond_order": 0.52, "charge": -0.9, "hydrogen_bonds_accepted": 1, "angle_from_the_leaving_atom": 93}, {"atoms": "Si2–O3", "group": "OH", "length_ang": 1.695, "bond_order": 0.68, "charge": -0.91, "hydrogen_bonds_accepted": 1, "angle_from_the_leaving_atom": 117}, {"atoms": "Si2–O4", "group": "OH", "length_ang": 1.703, "bond_order": 0.68, "charge": -0.93, "hydrogen_bonds_accepted": 0, "angle_from_the_leaving_atom": 124}, {"atoms": "Si2–O6", "group": "OH", "length_ang": 1.842, "bond_order": 0.5, "charge": -0.91, "hydrogen_bonds_accepted": 1, "angle_from_the_leaving_atom": 93}]}, {"point": "saddle 2", "what": "Between the two ends of its descents, Si2–C5 breaks and H15 moves from O3 to C5.", "unstable_mode_per_cm": "297i", "that_mode_mostly_changes": ["C5–H15", "Si2–C5"], "free_energy_at_25_C_kJ_per_mol": {"ωB97M-V": 153.5, "PBE0-D3(BJ)": 151.0, "r²SCAN-D4": 145.3, "LC-ωPBE-D3(BJ)": 165.8, "ωB97M-V in C-PCM": 150.0}, "energy_without_thermal_terms_by_ωB97M-V_kJ_per_mol": 85.9, "centre": "Si2", "centre's_charge": 1.87, "centre's_neighbours": [{"atoms": "Si2–C5", "group": "CH₃, which leaves", "length_ang": 2.783, "bond_order": 0.19, "charge": -1.08}, {"atoms": "Si2–O1", "group": "OH", "length_ang": 1.648, "bond_order": 0.73, "charge": -0.92, "hydrogen_bonds_accepted": 1, "angle_from_the_leaving_atom": 177}, {"atoms": "Si2–O3", "group": "OH", "length_ang": 1.666, "bond_order": 0.69, "charge": -0.92, "hydrogen_bonds_accepted": 1, "angle_from_the_leaving_atom": 74}, {"atoms": "Si2–O4", "group": "OH", "length_ang": 1.657, "bond_order": 0.73, "charge": -0.92, "hydrogen_bonds_accepted": 0, "angle_from_the_leaving_atom": 80}, {"atoms": "Si2–O13", "group": "OH", "length_ang": 1.669, "bond_order": 0.69, "charge": -0.89, "hydrogen_bonds_accepted": 1, "angle_from_the_leaving_atom": 79}], "other_changing_bonds": [{"atoms": "C5–H15", "length_ang": 1.957, "bond_order": 0.1}]}, {"point": "the products' complex", "molecules": "SiH₃O₄⁻ + C₂H₉N₂⁺ + CH₄ + 3 H₂O", "free_energy_at_25_C_kJ_per_mol": {"ωB97M-V": -86.3, "PBE0-D3(BJ)": -86.9, "r²SCAN-D4": -98.3, "LC-ωPBE-D3(BJ)": -86.8, "ωB97M-V in C-PCM": -81.7}, "energy_without_thermal_terms_by_ωB97M-V_kJ_per_mol": -139.6, "centre": "Si2", "centre's_charge": 1.88, "centre's_neighbours": [{"atoms": "Si2–C5", "group": "CH₄, which leaves", "length_ang": 4.233, "bond_order": 0, "charge": -0.68}, {"atoms": "Si2–O1", "group": "OH", "length_ang": 1.642, "bond_order": 0.75, "charge": -0.97, "hydrogen_bonds_accepted": 0}, {"atoms": "Si2–O3", "group": "OH", "length_ang": 1.651, "bond_order": 0.72, "charge": -0.95, "hydrogen_bonds_accepted": 0}, {"atoms": "Si2–O4", "group": "OH", "length_ang": 1.665, "bond_order": 0.7, "charge": -0.93, "hydrogen_bonds_accepted": 0}, {"atoms": "Si2–O11", "group": "O", "length_ang": 1.602, "bond_order": 0.87, "charge": -1.05, "hydrogen_bonds_accepted": 3}], "imaginary_modes_counted_as_real_per_cm": ["15i"]}], "barrier": {"at_25_C_kJ_per_mol": {"ωB97M-V": 153.5, "PBE0-D3(BJ)": 151.0, "r²SCAN-D4": 145.3, "LC-ωPBE-D3(BJ)": 165.8, "ωB97M-V in C-PCM": 150.0}, "range_over_the_methods_kJ_per_mol": 20.5, "that_range_as_percent_of_ωB97M-V's_barrier": 13, "by_ωB97M-V_it_runs": "from the separate reactants to saddle 2", "its_parts_by_ωB97M-V_kJ_per_mol": {"energy_in_a_vacuum": 97.8, "the_continuum": -12.0, "zero_point_energy": 11.9, "thermal_enthalpy": -3.6, "minus_T_times_entropy": 59.3}, "the_same_rise_by_the_structures'_B3LYP-D4_kJ_per_mol": 165.0}, "rates": [{"celsius": 25, "barrier_by_ωB97M-V_kJ_per_mol": 153.5, "log10_of_the_rate_per_second_with_1_mol_per_L_of_etchant": {"ωB97M-V": -14.1, "PBE0-D3(BJ)": -13.7, "r²SCAN-D4": -12.7, "LC-ωPBE-D3(BJ)": -16.3, "ωB97M-V in C-PCM": -13.5}, "log10_of_the_dilute_rate_constant_from_the_separate_reactants_by_ωB97M-V_L_per_mol_s": -14.1}, {"celsius": 80, "barrier_by_ωB97M-V_kJ_per_mol": 164.7, "log10_of_the_rate_per_second_with_1_mol_per_L_of_etchant": {"ωB97M-V": -11.5, "PBE0-D3(BJ)": -11.1, "r²SCAN-D4": -10.3, "LC-ωPBE-D3(BJ)": -13.3, "ωB97M-V in C-PCM": -11.0}}], "net_reaction": {"about": "That bond's reaction with the neutral reagent, between separate molecules in the continuum with no explicit water, each at 1 mol/L but for water, which is pure. Against eight measured equilibria, ωB97M-V's net reactions are 28 kJ/mol (109%) too favourable for the four in which HF replaces a borate's OH, and 6 (47%) off on average for the rest.", "smiles": "C[Si](O)(O)O + O >> C + O[Si](O)(O)O", "free_energy_at_25_C_kJ_per_mol": {"ωB97M-V": -99.2, "PBE0-D3(BJ)": -93.7, "r²SCAN-D4": -103.7, "LC-ωPBE-D3(BJ)": -94.5, "CCSD(T)": -100.1, "ωB97M-V in C-PCM": -107.6}, "energy_without_thermal_terms_by_ωB97M-V_kJ_per_mol": -90.0}, "other_saddles_or_held_points": {"about": "These are the structures' own B3LYP-D4 energies, with no thermal terms, above the reactants' complex. None is on the paths above.", "list": [{"between": ["the reactants' complex", "an adduct"], "is_a_saddle": true, "energy_kJ_per_mol": 80.4, "changing_bonds_ang": ["Si–N 2.47"]}, {"between": ["the products' complex", "an intermediate with the bond broken and nothing in its place"], "is_a_saddle": true, "energy_kJ_per_mol": 83.4, "changing_bonds_ang": ["Si–O 3.09"]}, {"between": ["an intermediate with the bond broken and nothing in its place", "an intermediate with the bond broken and nothing in its place"], "is_a_saddle": true, "energy_kJ_per_mol": 97.3, "changing_bonds_ang": ["O–H 1.20", "N–H 1.31"]}, {"between": ["the reactants' complex", "an adduct"], "is_a_saddle": true, "energy_kJ_per_mol": 100.0, "changing_bonds_ang": ["Si–O 2.31"]}, {"between": ["the reactants' complex", "an intermediate with the bond broken and nothing in its place"], "is_a_saddle": true, "energy_kJ_per_mol": 199.9, "changing_bonds_ang": ["Si–C 2.07", "C–H 1.32", "O–H 1.03", "O–H 1.37"]}]}, "starts_in_the_search": 8300, "series": ["Si–CH₃, with OH or F on the centre, in which what changes is the number of F groups on the centre", "Si–CH₃, with OH or OSiH₃ on the centre, in which what changes is the number of OSiH₃ groups on the centre", "Si–CH₃, with OH or CH₃ on the centre, in which what changes is the number of CH₃ groups on the centre", "Si(OH)₃ bound to an organic group, in which what changes is the group that leaves", "Si(OH)₃ bound to a bridging C, in which what changes is the group that leaves", "Si(OH)₃–CH₃ with each etchant"], "structures_ang": {"the separate cluster": ["C -1.303 -0.130 0.599", "Si 0.368 -0.042 -0.171", "O 1.531 -0.867 0.659", "O 0.465 -0.794 -1.636", "O 0.737 1.563 -0.290", "H -1.301 0.343 1.595", "H -1.620 -1.178 0.714", "H -2.048 0.391 -0.025", "H 1.711 -0.606 1.575", "H -0.128 -0.497 -2.342", "H 1.587 1.818 -0.679"], "the reactants' complex": ["O 2.541 0.063 1.079", "Si 0.988 0.224 1.659", "O 0.043 1.043 0.639", "O 0.389 -1.311 1.880", "C 1.176 1.061 3.310", "O 2.694 -1.069 -1.441", "N -0.958 -0.170 -1.516", "C -1.077 -1.648 -1.395", "C -2.248 -2.071 -0.520", "N -2.129 -1.598 0.867", "O -2.466 1.586 1.278", "O 1.355 0.833 -2.892", "O 1.128 2.749 -1.017", "H 2.627 -0.349 0.186", "H -1.495 1.411 1.092", "H -0.537 -1.475 1.515", "H 0.192 1.192 3.790", "H 1.809 0.470 3.992", "H 1.633 2.058 3.200", "H 2.286 -0.401 -2.044", "H 3.606 -1.170 -1.753", "H -0.613 0.296 -0.606", "H -1.848 0.259 -1.793", "H -1.209 -2.061 -2.405", "H -0.124 -2.015 -0.992", "H -2.261 -3.171 -0.515", "H -3.191 -1.740 -0.993", "H -2.748 -2.142 1.470", "H -2.439 -0.624 0.950", "H -2.517 1.724 2.234", "H 1.590 1.156 -3.774", "H 1.349 1.627 -2.290", "H -0.251 0.091 -2.229", "H 0.737 2.123 -0.323", "H 1.970 3.050 -0.645"], "saddle 1": ["O -1.100 -0.216 2.961", "Si -1.202 0.549 1.392", "O 0.444 0.559 1.125", "O -2.111 -0.757 0.850", "C -2.000 2.161 1.919", "O -1.452 1.195 -0.560", "N -0.276 -0.212 -2.282", "C 0.826 0.464 -2.995", "C 2.035 0.726 -2.108", "N 1.737 1.638 -0.993", "O 0.784 -2.809 -1.147", "O 1.630 -1.894 1.282", "O -0.248 -2.753 3.168", "H -0.589 0.293 3.605", "H 1.091 -2.521 -0.248", "H -2.444 -0.662 -0.051", "H -1.680 3.017 1.307", "H -1.779 2.390 2.974", "H -3.097 2.080 1.823", "H 0.826 0.983 0.289", "H 2.605 1.888 -0.516", "H -1.006 -0.472 -2.949", "H 0.057 -1.095 -1.864", "H 1.156 -0.141 -3.855", "H 0.442 1.418 -3.394", "H 2.398 -0.226 -1.687", "H 2.839 1.117 -2.758", "H 1.354 2.517 -1.352", "H -1.183 2.116 -0.692", "H 0.066 -3.436 -0.974", "H 1.254 -0.979 1.240", "H 1.057 -2.337 1.948", "H -0.885 0.561 -1.351", "H -0.625 -1.832 3.101", "H -0.926 -3.331 2.790"], "intermediate 1": ["O -1.205 -0.211 2.909", "Si -1.266 0.645 1.325", "O 0.421 0.558 1.183", "O -2.219 -0.670 0.811", "C -1.975 2.226 2.080", "O -1.441 1.286 -0.393", "N -0.250 -0.247 -2.279", "C 0.862 0.429 -2.999", "C 2.088 0.638 -2.126", "N 1.827 1.535 -0.994", "O 0.585 -2.706 -1.141", "O 1.434 -1.952 1.310", "O -0.548 -2.764 3.091", "H -0.675 0.270 3.559", "H 0.938 -2.475 -0.238", "H -2.519 -0.561 -0.101", "H -1.784 3.122 1.469", "H -1.587 2.412 3.095", "H -3.071 2.123 2.171", "H 2.699 1.710 -0.491", "H 1.513 2.448 -1.334", "H -1.008 -0.477 -2.931", "H 0.065 -1.148 -1.849", "H 1.132 -0.193 -3.864", "H 0.480 1.390 -3.375", "H 2.431 -0.332 -1.731", "H 2.888 1.016 -2.790", "H 0.826 0.933 0.349", "H -1.124 2.195 -0.487", "H 1.339 -3.083 -1.619", "H 1.105 -1.014 1.290", "H 0.814 -2.389 1.938", "H -0.680 0.371 -1.521", "H -0.847 -1.805 3.024", "H -1.247 -3.277 2.659"], "saddle 2": ["O 1.009 -0.113 -1.286", "Si 0.722 -1.633 -0.718", "O 0.433 -1.411 0.908", "O 2.117 -2.443 -1.099", "C 0.128 -4.145 0.321", "O -0.836 1.593 -2.267", "N 2.172 1.688 0.313", "C 1.466 2.181 1.504", "C 0.372 3.184 1.177", "N -0.781 2.596 0.438", "O -2.738 -0.302 -1.284", "O -1.818 0.158 1.337", "O -0.613 -2.043 -1.632", "H 1.431 0.576 -0.662", "H 0.252 -2.371 1.138", "H 2.038 -3.353 -0.761", "H -0.711 -4.584 -0.264", "H 0.989 -4.825 0.144", "H -0.154 -4.317 1.383", "H -0.144 0.926 -2.031", "H -1.666 1.110 -2.079", "H 2.985 1.142 0.608", "H 2.549 2.474 -0.223", "H 2.151 2.689 2.205", "H 1.037 1.320 2.038", "H 0.764 4.017 0.576", "H -0.025 3.596 2.115", "H -0.581 2.345 -0.554", "H -1.559 3.266 0.407", "H -3.583 -0.667 -1.585", "H -2.061 -0.996 -1.477", "H -2.300 -0.022 0.500", "H -1.149 1.718 0.890", "H -1.018 -0.416 1.271", "H -0.878 -2.939 -1.350"], "the products' complex": ["O 0.799 1.357 -1.687", "Si 0.180 -0.162 -1.777", "O 1.160 -1.033 -2.781", "O -1.259 -0.065 -2.609", "C -3.325 1.331 0.068", "O 2.288 -1.599 0.883", "N -0.398 0.550 1.869", "C -0.054 1.995 1.738", "C 1.446 2.250 1.762", "N 2.162 1.636 0.635", "O 0.016 -0.836 -0.332", "O -0.782 -3.340 -0.300", "O 0.668 -3.742 -2.586", "H 1.328 1.539 -0.839", "H 1.031 -2.012 -2.761", "H -1.987 0.367 -2.140", "H -2.631 1.948 -0.521", "H -3.006 0.279 0.024", "H -3.312 1.671 1.114", "H 1.460 -1.355 0.384", "H 2.899 -1.923 0.205", "H -1.396 0.438 2.078", "H -0.209 -0.013 0.957", "H -0.525 2.530 2.574", "H -0.505 2.348 0.801", "H 1.579 3.341 1.708", "H 1.853 1.925 2.738", "H 3.072 2.086 0.521", "H -4.342 1.426 -0.339", "H 0.116 0.110 2.642", "H 2.359 0.648 0.826", "H -1.736 -3.365 -0.464", "H -0.539 -2.362 -0.281", "H 0.132 -3.715 -1.752", "H 1.462 -4.250 -2.359"]}, "run_times": ["search by a learned potential (OrbMol-v2) plus a model of solvation (35 atoms): 774 s on 32 vCPUs (AMD EPYC).", "convergence of saddles, with the descents to their ends, by B3LYP-D4 in C-PCM water, in PySCF, 12 runs (35 atoms): 93 to 1,975 s each on 16 vCPUs (AMD EPYC, Intel Xeon).", "relaxation of the lowest candidates by B3LYP-D4 in C-PCM water, in PySCF, 3 runs (35 atoms): 554 to 749 s each on 16 vCPUs (AMD EPYC).", "vibrations by B3LYP-D4 in C-PCM water, in PySCF, 6 runs (35 atoms): 790 to 1,045 s each on 32 vCPUs (AMD EPYC, Intel Xeon).", "def2-TZVPD single points in PySCF, in four functionals in SMD water, and in ωB97M-V also in C-PCM and a vacuum, 7 runs (35 atoms): 695 to 1,022 s each on 8 vCPUs (AMD EPYC, Intel Xeon).", "search by a learned potential (OrbMol-v2) plus a model of solvation, 2 runs (11 to 24 atoms): 84 to 1,442 s each on 16 vCPUs (AMD EPYC).", "relaxation of the lowest candidates by B3LYP-D4 in C-PCM water, in PySCF, 4 runs (3 to 11 atoms): 17 to 64 s each on 4 vCPUs (AMD EPYC).", "vibrations by B3LYP-D4 in C-PCM water, in PySCF, 4 runs (3 to 11 atoms): 7 to 157 s each on 4 vCPUs (AMD EPYC).", "relaxation of the lowest candidates by B3LYP-D4 in C-PCM water, in PySCF (24 atoms): 288 s on 8 vCPUs (Intel Xeon).", "vibrations by B3LYP-D4 in C-PCM water, in PySCF (24 atoms): 399 s on 16 vCPUs (AMD EPYC).", "search by a learned potential (OrbMol-v2) plus a model of solvation, 3 runs (3 to 9 atoms): 10 to 208 s each on 4 vCPUs (AMD EPYC).", "def2-TZVPD single points in PySCF, in four functionals in SMD water, and in ωB97M-V also in C-PCM and a vacuum, 5 runs (3 to 24 atoms): 18 to 461 s each on 4 vCPUs (AMD EPYC, Intel Xeon)."]}